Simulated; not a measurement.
{"material": "amorphous Sb₄₇Ga₁₃Te₄₀", "family": "selector and phase-change alloys", "design": {"base": "Sb", "second": "Te", "second_percent": 40, "third": "Ga", "third_percent": 13, "fourth": null, "fourth_percent": 0}, "nominal_atomic_percent": {"Ga": 13.0, "Sb": 47.0, "Te": 40.0}, "method": "One cell of this glass, which learned potentials quenched from the melt and DFT then relaxed. One cell's values scatter about the glass's. The melts were cooled under a load, which was chosen to bring six trial glasses near their measured densities. So fast a quench leaves more disorder than a real glass has, and the composition may really crystallise or unmix. VASP then calculated the cells in r²SCAN+rVV10 at one k-point, without spin. A cell counts as relaxed if no force is over 0.15 eV/Å. A learned potential proposes how the ions follow a strain or a field, and directions in which it slides are pinned. That can leave one cell's modulus a fifth too high. The moduli are Voigt's averages, an upper bound. Neighbours are counted within 0.4 Å of the sum of their covalent radii but not across four-membered rings, and their means are over the atoms. The mean bond length averages each kind of bond's median. The formation energy is from the elements' crystals and molecules, whose runs had their own cutoff and k-meshes, with no correction. The electrons' responses are plain r²SCAN's. The spectrum is of independent electrons on a finer mesh, with the empty bands raised by HSE06's shift. Tauc's line is fitted where α is 100,000 to 400,000 per cm. The index is at 1550 nm, from that spectrum alone. The index leaves out the defects' absorption, below the Tauc gap or under 0.25 eV in r²SCAN. A nearly gapless cell's index can be a fifth from the others'.", "check_against_measurements": {"summary": "Against measurements on chalcogenide films and glasses, this method's mean error, and its root-mean-square error in a change, were: density 3% low and 4% (32 cases, and 1 with no value); Young's modulus 14% low and 20% (32 cases); index 7% high and 11% (18 cases); dielectric constant κ 4% high and 24% (8 cases, and 2 with no value); Tauc gap 22% low and 29% (27 cases). Over amorphous materials of all sorts, they were 1% high and 2% for 50 bond lengths, and 1% high and 13% for 53 coordination numbers. Between like materials the Tauc gap did no better than predicting no change. There were too few cases to judge dielectric constant κ. No formation energy or thermal conductivity was compared.", "properties": {"density": {"bar": "met", "least_change_taken_as_resolved": "10%"}, "Young's modulus": {"bar": "missed, with an error in a change of 20%, against a bar of 13% and 44% for predicting no change", "least_change_taken_as_resolved": "22%"}, "refractive index": {"bar": "missed, with an error in a change of 11%, against a bar of 3.5% and 22% for predicting no change", "least_change_taken_as_resolved": "13%"}, "mean bond length": {"bar": "missed, with an error in a change of 2.7% among films, against a bar of 2% and 22% for predicting no change", "least_change_taken_as_resolved": "4%"}, "mean coordination number": {"bar": "missed, with an error in a change of 13% (15% among films), against a bar of 10% and 69% for predicting no change", "least_change_taken_as_resolved": "17%"}}, "failed": {"Tauc gap, between like materials": "an error in a change of 29%, against a bar of 9% and 24% for predicting no change"}}, "atoms_in_the_cell": {"Ga": 13, "Sb": 47, "Te": 40}, "density_g_per_cm3": 5.945, "youngs_modulus_gpa": 31.483, "mean_coordination": 2.98, "mean_bond_length_angstrom": 2.841, "formation_energy_ev_per_atom": -0.029, "bulk_modulus_gpa": 21.172, "shear_modulus_gpa": 12.571, "failures": [], "structure_from_the_learned_potential": {"cubic_cell_side_angstrom": 14.725, "positions_angstrom": {"Ga": [[9.089, 6.647, 13.494], [14.369, 5.907, 2.829], [9.687, 9.802, 7.587], [11.222, 8.028, 1.406], [8.751, 3.659, 2.986], [1.905, 4.912, 0.814], [5.728, 6.863, 11.602], [0.642, 1.801, 14.146], [5.227, 1.148, 4.851], [2.808, 11.515, 13.654], [5.034, 12.809, 10.742], [13.019, 8.001, 5.886], [4.475, 12.243, 2.646]], "Sb": [[3.369, 6.047, 10.591], [4.507, 0.479, 0.463], [8.763, 3.866, 10.158], [13.603, 6.41, 13.756], [4.865, 2.781, 10.731], [5.758, 5.182, 0.635], [6.654, 2.86, 8.477], [7.966, 10.496, 2.626], [13.403, 13.998, 7.243], [6.214, 5.474, 4.669], [7.549, 0.099, 7.989], [2.34, 3.579, 7.071], [7.568, 11.463, 5.371], [14.209, 1.151, 9.415], [6.564, 12.04, 8.634], [9.87, 5.843, 6.857], [4.72, 3.335, 3.437], [12.678, 8.672, 12.09], [11.885, 13.233, 11.887], [11.911, 2.609, 13.051], [13.09, 3.048, 5.774], [4.394, 8.806, 5.119], [12.9, 11.842, 0.974], [7.75, 8.268, 10.415], [7.552, 6.029, 8.588], [10.535, 12.718, 2.579], [7.549, 8.678, 6.376], [11.212, 0.171, 4.428], [14.397, 3.859, 8.183], [0.634, 2.111, 4.244], [13.901, 11.412, 8.678], [12.977, 14.428, 14.263], [0.14, 12.858, 10.986], [9.115, 2.385, 13.85], [9.125, 11.314, 9.738], [1.891, 10.301, 8.242], [12.455, 9.965, 4.163], [13.064, 4.705, 11.431], [5.555, 0.345, 12.14], [2.839, 1.615, 9.063], [7.917, 6.131, 2.38], [0.724, 12.608, 2.252], [11.541, 1.083, 10.639], [1.64, 8.786, 4.078], [2.108, 8.739, 10.772], [8.375, 0.694, 11.609], [10.232, 14.725, 0.459]], "Te": [[5.691, 9.221, 8.502], [0.324, 10.793, 12.951], [10.66, 9.918, 14.404], [10.736, 5.614, 0.499], [3.948, 5.77, 7.831], [5.694, 8.649, 2.645], [10.475, 6.898, 11.286], [13.683, 0.234, 2.944], [2.645, 12.881, 9.504], [10.013, 8.303, 3.727], [6.58, 12.746, 1.264], [10.971, 2.354, 2.53], [9.132, 13.006, 13.008], [8.152, 3.645, 5.578], [2.315, 14.107, 13.665], [6.802, 2.269, 1.797], [0.695, 3.152, 11.712], [4.874, 10.736, 12.313], [12.43, 5.61, 4.594], [11.564, 7.989, 8.078], [2.784, 10.574, 1.417], [0.795, 7.73, 6.604], [13.841, 8.249, 1.708], [14.218, 3.846, 1.16], [2.233, 5.719, 3.351], [10.833, 3.534, 8.266], [3.311, 3.017, 14.307], [7.652, 14.72, 5.095], [3.378, 14.642, 3.158], [10.278, 13.668, 8.483], [4.583, 0.188, 7.271], [7.195, 4.816, 12.898], [7.911, 8.887, 14.122], [5.08, 7.727, 14.039], [1.216, 0.15, 6.237], [10.85, 11.571, 5.926], [0.51, 11.41, 4.795], [1.759, 6.828, 13.74], [4.613, 11.619, 5.246], [14.459, 7.414, 10.079]]}}, "structure_relaxed_by_dft": {"cubic_cell_side_angstrom": 14.854, "positions_angstrom": {"Ga": [[9.12, 6.726, 13.652], [14.477, 6.026, 2.81], [9.819, 9.861, 7.591], [11.211, 8.119, 1.472], [8.745, 3.647, 2.966], [1.843, 4.944, 0.74], [5.79, 6.962, 11.724], [0.678, 1.874, 14.305], [5.183, 1.084, 4.918], [2.773, 11.625, 13.828], [5.076, 12.771, 10.888], [13.211, 8.072, 5.922], [4.506, 12.409, 2.638]], "Sb": [[3.428, 6.103, 10.734], [4.478, 0.524, 0.347], [8.892, 3.869, 10.065], [13.617, 6.504, 13.936], [4.957, 2.729, 10.904], [5.885, 5.253, 0.65], [6.571, 3.028, 8.527], [8.071, 10.664, 2.688], [13.737, 14.123, 7.123], [6.155, 5.542, 4.664], [7.325, 0.232, 8.096], [2.412, 3.51, 7.266], [7.596, 11.573, 5.45], [14.223, 1.137, 9.3], [6.74, 12.045, 8.855], [9.912, 5.933, 6.772], [4.684, 3.319, 3.528], [12.616, 8.87, 12.376], [11.98, 13.309, 12.054], [11.934, 2.536, 12.974], [13.346, 3.138, 5.721], [4.446, 8.864, 5.05], [12.917, 12.031, 1.134], [7.894, 8.355, 10.512], [7.714, 6.163, 8.655], [10.698, 12.969, 2.812], [7.662, 8.768, 6.369], [11.703, 0.21, 4.727], [14.539, 3.889, 8.258], [0.71, 2.348, 4.053], [14.292, 10.603, 8.772], [13.034, 14.56, 14.424], [0.075, 12.549, 10.866], [9.227, 2.474, 13.949], [9.365, 11.272, 9.85], [2.283, 10.101, 8.292], [12.656, 10.053, 4.199], [13.11, 4.736, 11.562], [5.634, 0.247, 12.254], [2.912, 1.541, 9.288], [8.0, 6.144, 2.45], [0.72, 12.744, 2.269], [11.569, 0.887, 10.528], [1.668, 8.947, 4.068], [2.308, 8.816, 10.94], [8.435, 0.66, 11.761], [10.348, 0.153, 0.648]], "Te": [[5.789, 9.331, 8.533], [0.251, 10.907, 13.186], [10.636, 10.025, 14.596], [10.736, 5.699, 0.556], [3.875, 5.84, 7.979], [5.784, 8.839, 2.576], [10.514, 7.052, 11.433], [13.895, 0.343, 2.945], [2.669, 12.776, 9.577], [10.155, 8.487, 3.837], [6.651, 12.824, 1.287], [10.999, 2.378, 2.529], [9.217, 13.138, 13.065], [8.145, 3.761, 5.597], [2.236, 14.193, 13.839], [6.752, 2.115, 2.014], [0.635, 3.276, 11.804], [4.875, 10.767, 12.545], [12.575, 5.691, 4.62], [11.68, 8.016, 8.077], [2.815, 10.703, 1.468], [0.894, 7.731, 6.544], [13.858, 8.371, 1.697], [14.254, 3.932, 1.193], [2.239, 5.864, 3.245], [10.906, 3.586, 8.112], [3.356, 3.093, 14.345], [7.642, 0.052, 5.266], [3.373, 14.768, 3.134], [10.467, 13.636, 8.44], [4.516, 0.018, 7.388], [7.255, 4.905, 12.968], [7.942, 8.968, 14.296], [5.078, 7.73, 14.183], [1.284, 0.415, 6.173], [11.072, 11.712, 6.099], [0.589, 11.61, 4.874], [1.613, 6.907, 13.842], [4.676, 11.685, 5.239], [14.494, 8.021, 10.14]]}}, "run_times": ["melt and quench on a learned NEP in LAMMPS, and an anneal on PET-MAD-S 1.6, 6 runs (100 atoms): 928 to 1,341 s each on 4 vCPUs (AMD EPYC).", "r²SCAN+rVV10 relaxation in VASP, 5 runs (100 atoms): 1,229 to 1,760 s each on 16 vCPUs (AMD EPYC).", "r²SCAN response to a field in VASP, 3 runs (100 atoms): 1,644 to 3,877 s each on 16 vCPUs (AMD EPYC, Intel Xeon).", "r²SCAN+rVV10 force constants in VASP, 3 runs (100 atoms): 481 to 762 s each on 16 vCPUs (AMD EPYC, Intel Xeon).", "r²SCAN+rVV10 elastic constants in VASP, 5 runs (100 atoms): 1,018 to 2,047 s each on 16 vCPUs (AMD EPYC, Intel Xeon).", "HSE06 levels in VASP, 3 runs (100 atoms): 275 to 428 s each on 16 vCPUs (AMD EPYC).", "r²SCAN optical spectrum in VASP, 3 runs (100 atoms): 492 to 866 s each on 16 vCPUs (AMD EPYC)."]}